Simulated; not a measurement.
{"formula": "CaY3Co", "space_group": "C2/m", "property": "electric field gradients and quadrupole couplings", "method": {"name": "r²SCAN", "program": "dft", "known_error": "In our tests on 74 crystals, none a known magnet or with a U, 83 quadrupole couplings lay typically 10% from the measured ones, but small ones can be far off, and in four salts with nearly degenerate d orbitals Fe's Mössbauer splittings were mostly 1.6 to 3 times too large."}, "notes": ["The gradients are for atoms at rest. Vzz is the tensor's principal value of largest size. A coupling is the size of eQVzz/h, for the isotope's tabulated quadrupole moment Q (Stone, IAEA, INDC(NDS)-0833, 2021). A site's number counts its element's sites in the structure's order.", "The gradients are those of the magnetic state, whose order, uneven filling of the orbitals or slight distortion can give a site a gradient or an asymmetry that the structure's symmetry forbids. Where it makes a site's atoms differ, the largest is given. An NQR line leaves out the hyperfine field of that order, which would split it.", "The remaining notes are on the crystal's structure and ground state.", "r²SCAN puts the magnetic metals Cr, Fe and Co too low in energy beside many of their compounds, so one that has been made can seem unstable, most of all where that element is among its competing phases.", "r²SCAN can give a metal moments that are too large, or that the real one lacks, and can choose the wrong order."], "caution": "Some of these results are doubtful; see the notes after them.", "values": {"sites": {"Ca": {"Vzz_1e21_V_per_m2": 1.99, "asymmetry": 0.22, "isotope": "43Ca", "quadrupole_coupling_size_MHz": 1.97, "highest_NQR_line_MHz": 0.42}, "Y1": {"Vzz_1e21_V_per_m2": 2.72, "asymmetry": 0.01}, "Y2": {"Vzz_1e21_V_per_m2": 3.95, "asymmetry": 0.0}, "Y3": {"Vzz_1e21_V_per_m2": -3.15, "asymmetry": 0.8}, "Co": {"Vzz_1e21_V_per_m2": 2.86, "asymmetry": 0.71, "Vzz_axis": "along b", "isotope": "59Co", "quadrupole_coupling_size_MHz": 29.0, "highest_NQR_line_MHz": 5.89}}}, "structure": {"cell": {"a": 14.912, "b": 3.642, "c": 11.198, "beta": 91.24}, "sites": [["Ca", "4i", 0.1673, 0, 0.0955], ["Y", "4i", 0.0713, 0, 0.3887], ["Y", "4i", 0.2119, 0, 0.6408], ["Y", "4i", 0.4416, 0, 0.1705], ["Co", "4i", 0.4253, 0, 0.4141]], "relaxed_in": "r²SCAN", "starting_structure": "a calculated one from the Alexandria database"}, "ground_state": {"method": "r²SCAN", "program": "dft", "energy_above_hull_meV_per_atom": 63, "magnetic_order": "antiferromagnetic"}, "notes_on_the_results": {"notes": ["By Löwdin's projections, Co's d orbitals hold 7.88 electrons, and dxy + dx²−y² − (dxz + dyz)/2 − dz² is +0.08, with z along the axis of Vzz. These counts move charge from anions to cations, so they compare only between sites with like neighbours, and to about 0.03 electron. A positive imbalance makes Vzz more positive, but uneven p orbitals, which aren't counted, often outweigh it.", "At Ca, Y1, Y2 and Y3, a coarser mesh of k-points may change the gradient by up to a quarter, or by 0.04 × 10²¹ V/m² where it is small.", "The remaining notes are on the crystal's structure and ground state.", "Against the structure on which the magnetic orders were first compared, the lowest one's relaxation shifts atoms by up to 0.05 Å."]}, "run_times": {"this_property": ["r²SCAN single point with electric field gradients, 2 runs (20 atoms, spin-polarised): 5.3 min (168 k-points) and 13 min (288 k-points) on 16 vCPUs (Intel Xeon).", "r²SCAN single point (20 atoms, 200 k-points, spin-polarised): 6.0 min on 16 vCPUs (Intel Xeon).", "Together these used 6.4 vCPU-hours."]}}